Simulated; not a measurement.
{"material": "A monolayer of Ga₂SSe₂ (S–Ga–Se–Ga–Se from the bottom), of α-In₂Se₃'s type", "series": ["Monolayers of α-In₂Se₃'s type, with X–Ga–Se–Ga–Se from the bottom: the element X changes", "Monolayers of α-In₂Se₃'s type, with S–X–Se–X–Se from the bottom: the element X changes", "Monolayers of α-In₂Se₃'s type, with S–Ga–X–Ga–Se from the bottom: the element X changes", "Monolayers of α-In₂Se₃'s type, with S–Ga–Se–Ga–X from the bottom: the element X changes"], "method": "Plane-wave PAW DFT in VASP, with static nuclei and a dipole correction, for a free-standing layer. It's relaxed in r²SCAN+rVV10 at 600 eV and 9×9 k-points, and everything is relaxed again in each of r²SCAN, PBEsol and LDA. In PBEsol and LDA, in which some of its forms have small gaps, the energies of its path and forms are instead from single points on those structures, with 18×18 k-points. The polar form's lattice is relaxed. HSE06 gives single points on the r²SCAN+rVV10 structures, at 350 eV and 9×9 k-points. Levels are generalised Kohn–Sham ones, on the mesh and the lines of symmetry, or for HSE06 on its mesh and at the main method's edges and valleys. Spin–orbit coupling is left out unless it's named, and starts with spin were tried in r²SCAN+rVV10. The layer's type of structure is assumed, and it may never have been made in that form. The polar form is tested by shaking it and relaxing it again without symmetry, in one cell. A reversal is the same in every cell, on the polar form's lattice. Its path is a climbing-image elastic band without symmetry, by way of the lowest of several forms that lie midway between the polarities. Any other of those that lies under that band's top gets a band too, and the lowest top, to within 1%, is the barrier. It's tested for a lower way beside it, by its curvatures or, if it's a midway form, by a shake. HSE06's barrier is only the highest of its energies at the summits and wells of r²SCAN+rVV10's path, and not its own saddle's. Real layers switch by nuclei and moving walls, so the barrier gives no coercive field or Curie temperature. The FFT grids are set by hand, so that compared runs share them, and VASP warns wherever one is under its accurate size.", "definitions": "The cell is hexagonal, with 5 atoms. In the polar form the planes are stacked as AbBcA from the bottom, so that the lower metal is fourfold and the upper one sixfold, and reversal swaps those. The polar shift is the middle anion's height over the metals' mean. A metal counts as sixfold if its second distance to that anion is under 1.38 times its first, unless both metals' are over 1.3 times and they have slid over 0.3 of the lattice constant from the stacking AbCaB. The potential's step is the electrostatic potential in the vacuum above less that below, and so is positive where the dipole points up. An electron's vacuum level is that much higher below than above. The polarisation is the dipole per area, which is ε₀ times the step. The barrier is the top of the path over the polar form, with that form's lattice held.", "known_errors": ["Against measurements, r²SCAN+rVV10's mean absolute error, as a share of their mean, is 0.4% for lattice constants (16 values; 8% in changes between like cases, with 15 of 16 the right way; mark met); 21% for polar displacements in the types of NbOI₂ and CuInP₂S₆ (8 values, mostly too low; 33% in changes between like cases, with 5 of 5 the right way; mark missed); 5% for the metals' pairing in NbOI₂'s type (3 values, mostly too high; 16% in changes between like cases, with 3 of 3 the right way; mark met); and it's right on whether one cell is polar, antipolar or centred for 17 of 17 compounds (mark met). The marks are our own, and were set beforehand. Nearly all those measurements are of bulk crystals, and some at room temperature. They don't include the lattices of SnS, SnSe, GeS or GeSe, on which the methods differ far more.", "Polarisations and barriers weren't checked against measurements. In an early sample of these monolayers, r²SCAN+rVV10's barriers differ from the RPA's by 4.6% (4 cases, mostly above, and 8% at worst). A barrier depends steeply on the lattice. Repeats with other shakes and four times the search found no lower form, and moved the relaxed barriers by up to 0.2 meV a cell in SnS, GeSe and In₂Se₃, and 2.5 meV (0.9%) in CuInP₂S₆.", "In an early sample, Quantum ESPRESSO differs from VASP by 0.1% (2 cases, mostly below, and 0.8% at worst) in the polarisation, and 3.0% (2 cases, and 47% at worst) in the barrier. Each such percentage is the sum of the differences' sizes over the sum of the values'. A later case can differ by more than the sample's worst.", "Band edges and gaps weren't checked against measurements. These methods' gaps, HSE06's included, are usually under a free layer's quasiparticle gap."], "doubts": ["Some of these results are doubtful; see the notes after them."], "verdict": {"r²SCAN+rVV10": "The polar form is a local minimum.", "r²SCAN": "The polar form is a local minimum.", "PBEsol": "The polar form is a local minimum.", "LDA": "The polar form is a local minimum.", "methods_agree_on_whether_it_has_a_stable_polar_form": "yes"}, "form_relaxed_from_a_polar_start": {"r²SCAN+rVV10": {"lattice_A": [3.709], "thickness_A": 6.19, "polar_shift_A": 0.355}, "r²SCAN": {"lattice_A": [3.725], "thickness_A": 6.18, "polar_shift_A": 0.356}, "PBEsol": {"lattice_A": [3.702], "thickness_A": 6.2, "polar_shift_A": 0.37}, "LDA": {"lattice_A": [3.668], "thickness_A": 6.16, "polar_shift_A": 0.368}, "r²SCAN+rVV10_bonds_A": ["Ga: 1 Se at 2.32, 3 S at 2.36", "Ga: 3 Se at 2.48, 3 Se at 2.68"], "polarisation_pC_per_m": {"r²SCAN+rVV10": -10.27, "r²SCAN": -10.07, "PBEsol": -9.06, "LDA": -9.43, "HSE06": -10.75}, "potential's_step_V": {"r²SCAN+rVV10": -1.16, "r²SCAN": -1.138, "PBEsol": -1.023, "LDA": -1.065, "HSE06": -1.214}, "gap_eV": {"r²SCAN+rVV10": 1.116, "r²SCAN": 1.096, "PBEsol": 0.674, "PBEsol with spin–orbit coupling": 0.674, "LDA": 0.656, "HSE06": 1.534}, "valence_and_conduction_edges_against_the_vacuum_above_eV": {"r²SCAN+rVV10": [-6.225, -5.109], "r²SCAN": [-6.234, -5.138], "PBEsol": [-5.865, -5.191], "PBEsol with spin–orbit coupling": [-5.854, -5.179], "LDA": [-6.01, -5.354], "HSE06": [-6.484, -4.95]}, "their_places": {"r²SCAN+rVV10": ["0.28 of the way from Γ to M", "Γ"], "PBEsol with spin–orbit coupling": ["0.28 of the way from Γ to M", "Γ"], "HSE06": ["0.28 of the way from Γ to M", "Γ"]}}, "reversed_form_on_the_same_lattice": {"energy_meV_per_cell": {"r²SCAN+rVV10": 31.6, "r²SCAN": 30.2, "PBEsol": 32.3, "LDA": 32.1, "HSE06": 34.8}, "potential's_step_V": {"r²SCAN+rVV10": 1.586, "r²SCAN": 1.574, "PBEsol": 1.485, "LDA": 1.502, "HSE06": 1.638}, "r²SCAN+rVV10_bonds_A": ["Ga: 3 S at 2.41, 3 Se at 2.69", "Ga: 1 Se at 2.32, 3 Se at 2.44"], "gap_eV": {"r²SCAN+rVV10": 1.639, "r²SCAN": 1.663, "PBEsol": 1.231, "PBEsol with spin–orbit coupling": 1.121, "LDA": 1.215, "HSE06": 2.128}, "valence_and_conduction_edges_against_the_vacuum_above_eV": {"r²SCAN+rVV10": [-5.074, -3.435], "r²SCAN": [-5.09, -3.427], "PBEsol": [-4.833, -3.603], "PBEsol with spin–orbit coupling": [-4.721, -3.6], "LDA": [-4.963, -3.747], "HSE06": [-5.312, -3.184]}, "their_places": {"r²SCAN+rVV10": ["0.22 of the way from Γ to M", "M"], "PBEsol with spin–orbit coupling": ["Γ", "Γ"], "HSE06": ["0.22 of the way from Γ to M", "Γ"]}}, "other_forms'_energies_on_that_lattice_meV_per_cell": {"with sixfold metals and the middle anion centred (AbCaB)": {"r²SCAN+rVV10": 401.47, "r²SCAN": 452.76, "PBEsol": 287.83, "LDA": 273.06, "HSE06": 451.21}, "polar, but stacked as AbBaC": {"r²SCAN+rVV10": 2.4, "r²SCAN": 1.74, "PBEsol": 4.72, "LDA": 6.26}}, "other_forms'_energies_on_their_own_lattices_meV_per_cell": {"with sixfold metals and the middle anion centred (AbCaB)": {"r²SCAN+rVV10": 363.27, "r²SCAN": 412.39, "PBEsol": 248.2, "LDA": 233.52}, "polar, but stacked as AbBaC": {"r²SCAN+rVV10": 2.29, "r²SCAN": 1.63, "PBEsol": 4.55, "LDA": 6.08}, "with the polarity reversed": {"r²SCAN+rVV10": 31.55, "r²SCAN": 30.19, "PBEsol": 32.23, "LDA": 32.01}, "with both metals fourfold": {"r²SCAN": 38.98}}, "reversal_with_the_lattice_held": {"barrier_meV_per_cell": {"r²SCAN+rVV10": 88.3, "r²SCAN": 76.72, "PBEsol": 114.75, "LDA": 110.18, "HSE06": 76.75}, "barrier_back_from_the_reversed_form_meV_per_cell": {"r²SCAN+rVV10": 56.71, "r²SCAN": 46.49, "PBEsol": 82.46, "LDA": 78.11}, "methods_agree_that_the_top_is_above_the_polar_form": "yes", "route": {"r²SCAN+rVV10": "Relaxed along its whole length. On part of it both metals are fourfold.", "r²SCAN": "Relaxed along its whole length. On part of it both metals are fourfold.", "PBEsol": "Relaxed along its whole length. On part of it both metals are fourfold. Another band has its top at 117.3 meV.", "LDA": "Relaxed along its whole length. On part of it both metals are sixfold. Another band has its top at 121.7 meV."}, "r²SCAN+rVV10_path": {"distance_over_all_atoms_A": [0.0, 0.34, 0.67, 1.0, 1.33, 1.65, 1.97, 2.27, 2.58, 2.89, 3.31, 3.64, 3.96, 4.3], "energy_meV_per_cell": [0.0, 7.1, 23.0, 42.4, 57.0, 64.8, 66.2, 72.9, 85.3, 88.3, 79.0, 58.7, 39.3, 31.6], "polar_shift_A": [0.36, 0.35, 0.31, 0.25, 0.19, 0.12, 0.04, -0.03, -0.1, -0.15, -0.24, -0.3, -0.33, -0.35], "potential's_step_V": [-1.16, -1.14, -0.99, -0.75, -0.47, -0.2, 0.05, 0.26, 0.51, 0.78, 1.15, 1.39, 1.54, 1.59], "bonds_at_the_top_A": ["Ga: 1 S at 2.35, 1 S at 2.39, 1 Se at 2.39, 1 S at 2.41, 1 Se at 3.14, 1 Se at 3.20", "Ga: 1 Se at 2.31, 1 Se at 2.42, 1 Se at 2.44, 1 Se at 2.45"], "largest_force_left_at_the_top_eV_per_A": 0.019}}, "other_forms_in_larger_cells": {"search": "The learned potential PET-MAD relaxed 96 shaken starts in cells of 1×1, 2×1, 1×2, 3×1 and 2×2, on the polar form's lattice. r²SCAN+rVV10 then roughly relaxed its lowest other forms, which can lead back to one that is listed above.", "r²SCAN+rVV10": [{"cell": "2×2", "energy_over_the_polar_form_meV_per_cell": 25.0, "space_group_within_0.1_A": "Pm", "size_of_its_step_V": 0.99, "thickness_A": 7.44}, {"cell": "1×2", "energy_over_the_polar_form_meV_per_cell": 22.0, "space_group_within_0.1_A": "Pm", "size_of_its_step_V": 1.25, "thickness_A": 7.05}]}, "r²SCAN+rVV10_structure_relaxed_from_a_polar_start": {"cell_A": [[3.2117, -1.8543, 0.0], [3.2117, 1.8543, 0.0], [0.0, 0.0, 21.0]], "fractional_positions": {"S": "0.0000 0.0000 0.3527", "Ga": "0.3333 0.3333 0.4001; 0.6667 0.6667 0.5875", "Se": "0.3333 0.3333 0.5107; 0.0000 0.0000 0.6473"}}, "notes_on_the_results": {"doubts": ["In LDA the gap closes with no polar shift or at the top, so those energies depend more on the k-mesh."]}, "run_times": ["r²SCAN+rVV10 relaxation in VASP, 9 runs (5 atoms): 219 to 1,287 s each on 8 vCPUs (AMD EPYC, Intel Xeon).", "r²SCAN+rVV10 single point and bands in VASP, 2 runs (5 atoms): 94 to 148 s each on 16 vCPUs (AMD EPYC).", "r²SCAN+rVV10 relaxation in VASP, 17 runs (5 atoms): 168 to 1,889 s each on 16 vCPUs (AMD EPYC, Intel Xeon).", "r²SCAN+rVV10 elastic band in VASP, 2 runs (5 atoms): 1,541 to 1,836 s each on 32 vCPUs (AMD EPYC).", "r²SCAN relaxation in VASP, 8 runs (5 atoms): 184 to 421 s each on 8 vCPUs (AMD EPYC, Intel Xeon).", "r²SCAN single point and bands in VASP, 2 runs (5 atoms): 86 to 111 s each on 16 vCPUs (AMD EPYC, Intel Xeon).", "r²SCAN relaxation in VASP, 14 runs (5 atoms): 308 to 1,922 s each on 16 vCPUs (AMD EPYC, Intel Xeon).", "r²SCAN elastic band in VASP, 2 runs (5 atoms): 1,518 to 1,887 s each on 32 vCPUs (AMD EPYC, Intel Xeon).", "PBEsol relaxation in VASP, 19 runs (5 atoms): 62 to 1,817 s each on 8 vCPUs (AMD EPYC, Intel Xeon).", "PBEsol single point and bands in VASP, 2 runs (5 atoms): 80 to 127 s each on 8 vCPUs (AMD EPYC).", "PBEsol single point and bands with spin–orbit coupling in VASP, 2 runs (5 atoms): 188 to 194 s each on 16 vCPUs (AMD EPYC, Intel Xeon).", "PBEsol elastic band in VASP, 3 runs (5 atoms): 221 to 1,847 s each on 32 vCPUs (AMD EPYC).", "PBEsol single points in VASP, 8 runs (5 atoms): 36 to 92 s each on 8 vCPUs (AMD EPYC, Intel Xeon).", "PBEsol single points in VASP, 19 runs (5 atoms): 54 to 99 s each on 32 vCPUs (AMD EPYC, Intel Xeon).", "PBEsol single points in VASP, 2 runs (5 atoms): 61 to 83 s each on 16 vCPUs (AMD EPYC, Intel Xeon).", "LDA relaxation in VASP, 18 runs (5 atoms): 57 to 1,735 s each on 8 vCPUs (AMD EPYC, Intel Xeon).", "LDA single point and bands in VASP, 2 runs (5 atoms): 98 to 99 s each on 8 vCPUs (AMD EPYC).", "LDA elastic band in VASP, 2 runs (5 atoms): 900 to 1,966 s each on 32 vCPUs (AMD EPYC).", "LDA single points in VASP, 8 runs (5 atoms): 33 to 51 s each on 8 vCPUs (Intel Xeon).", "LDA single points in VASP, 19 runs (5 atoms): 50 to 83 s each on 32 vCPUs (AMD EPYC, Intel Xeon).", "LDA single points in VASP, 2 runs (5 atoms): 58 to 81 s each on 16 vCPUs (Intel Xeon).", "HSE06 single point in VASP, 4 runs (5 atoms): 525 to 1,981 s each on 32 vCPUs (AMD EPYC).", "r²SCAN+rVV10 single points with spin in VASP (5 atoms): 532 s on 16 vCPUs (AMD EPYC).", "r²SCAN+rVV10 single points with spin in VASP (5 atoms): 767 s on 8 vCPUs (AMD EPYC).", "a search for other forms with the learned potential PET-MAD (20 atoms): 103 s on 16 vCPUs (Intel Xeon).", "r²SCAN+rVV10 relaxation in VASP, 3 runs (10 to 20 atoms): 810 to 1,812 s each on 32 vCPUs (AMD EPYC, Intel Xeon).", "r²SCAN+rVV10 single points in VASP, 2 runs (10 to 20 atoms): 251 to 444 s each on 16 vCPUs (AMD EPYC)."]}